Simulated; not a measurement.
{"formula": "BaO", "space_group": "P6_3/mmc", "property": "spin–orbit splittings at the band edges", "method": {"name": "r²SCAN with spin–orbit coupling", "program": "dft", "known_error": "In our tests on 11 semiconductors with no atom heavier than tellurium, r²SCAN's split-off energies were typically 5% under the measured ones (in Carrier and Wei, arXiv:cond-mat/0403409), while its gaps are usually too narrow, and its spin splittings have had only one test against measurement (Sakano et al., arXiv:1205.3005)."}, "notes": ["The bands, and so the gap, were made self-consistent with spin–orbit coupling, with no atom moved.", "The crystal has an inversion, which with time reversal keeps every level twofold, so no band's spins are split.", "The remaining notes are on the crystal's structure and ground state.", "The gap in r²SCAN is typically 20 to 30% too narrow, by our tests."], "values": {"r²SCAN_gap_without_the_coupling_eV": 2.74, "r²SCAN_gap_with_the_coupling_eV": 2.69, "valence_top_at": "M", "conduction_bottom_at": "M", "valence_spin_splitting_meV": 0, "valence_spin_splitting_coefficient_α_eV_Å": 0, "conduction_spin_splitting_meV": 0, "conduction_spin_splitting_coefficient_α_eV_Å": 0}, "measured": ["Measured on BaO (phase not stated): band gap 3.98 eV (2 K, direct, at X).", "Measured on BaO (rocksalt, Fm-3m): band gap 4.0 eV.", "Measured on BaO (Fm-3m): band gap 4.2 eV (single crystal)."], "structure": {"cell": {"a": 3.865, "c": 52.048}, "sites": [["Ba", "2a", 0, 0, 0], ["Ba", "2c", "1/3", "2/3", 0.25], ["Ba", "4e", 0, 0, 0.1252], ["Ba", "4f", "1/3", "2/3", 0.0626], ["Ba", "4f", "1/3", "2/3", 0.6874], ["O", "4e", 0, 0, 0.2184], ["O", "4f", "1/3", "2/3", 0.1563], ["O", "4f", "1/3", "2/3", 0.531], ["O", "4f", "1/3", "2/3", 0.5942]], "relaxed_in": "r²SCAN", "starting_structure": "a calculated one from the Materials Project"}, "ground_state": {"method": "r²SCAN", "program": "dft", "energy_above_hull_meV_per_atom": 10, "magnetic_order": "none"}, "notes_on_the_results": {"notes": ["Without the coupling, neither edge is a threefold level that lies clear of the other bands, so no split-off energy is given.", "The remaining notes are on the crystal's structure and ground state.", "The crystal's relaxation began in space group Pbcm with 64 atoms in the primitive cell, and ended within 0.03 Å of the higher symmetry of space group P6_3/mmc.", "The crystal lies 10 meV per atom above another structure of this formula, a measured one (COD 9008599) in space group Fm-3m."]}, "run_times": {"this_property": ["r²SCAN+SOC single point with band energies (32 atoms, 36 k-points, with a search for the band edges over many further k-points): 39 s on 16 vCPUs (Intel Xeon)."]}}